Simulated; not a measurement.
{"formula": "ZnMnTi2O6", "space_group": "R3", "property": "lattice thermal conductivity", "of": {"temperature_K": 600}, "method": {"name": "the phonons' Boltzmann equation with three-phonon, four-phonon and isotope scattering but none by spins, and wave-like tunnelling between branches, on forces from r²SCAN+U", "program": "The DFT code, phono3py 4.13 and FourPhonon 1.3, with our own scripts for the force constants", "known_error": "In our test of r²SCAN near 300 K on 7 crystals with such strongly damped phonons, it was typically a factor of 1.4 from the measured value, and mostly too low. None of those was a metal or a magnet, or held hydrogen."}, "notes": ["The crystal is taken as perfectly ordered, and any mixing of its elements on one kind of site, as in a solid solution, would usually lower the conductivity, and greatly if their masses differ widely.", "The conductivity is a mean over directions, for the perfect lattice as it is at 0 K, whether or not that survives to this temperature.", "The force constants were fitted to the forces in 70 randomly displaced supercells, with Born charges found by perturbation theory with PBEsol+U, on the crystal as relaxed in that, with a U of 3.9 eV on Mn.", "The strongest bonds set the cubic forces' share, which says little of a loosely held atom.", "The carriers' medians are weighted by the heat that each mode carries, and that of the free path needn't be the product of the other two. These medians follow whichever modes still carry the heat, so more scattering can raise them.", "Branches are counted from the lowest at each wavevector.", "The phonons' mesh has 1,089 wavevectors, and a listed mode's share of the heat is that of all its equivalent wavevectors together. The modes nearest Γ also stand for the longer waves that the mesh misses, so their shares, and those of the lowest frequencies, depend on the mesh. The four-phonon rates are sampled at random, so the lifetime and share of a mode that is scattered mostly that way can be far off.", "Tunnelling between branches is in the conductivity, and is left out of the shares of the heat and of the medians.", "An element's sites are numbered in the order in which the structure lists them.", "The heat capacity and the diffusivity too are the vibrations' alone.", "Wavevectors q are in the reciprocal axes of the conventional cell.", "The remaining notes are on the crystal's structure and ground state.", "In our tests on oxides of divalent Mn or Ni, the gap in r²SCAN with a U was mostly too narrow, by up to 1.8 eV.", "r²SCAN+U can choose the wrong magnetic order, or give one to a crystal that really has none."], "caution": "Some of these results are doubtful; see the notes after them.", "structure": {"cell": {"a": 5.115, "c": 14.069}, "sites": [["Zn", "3a", 0, 0, 0], ["Mn", "3a", 0, 0, 0.2786], ["Ti", "3a", 0, 0, 0.4914], ["Ti", "3a", 0, 0, 0.7855], ["O", "9b", 0.0153, 0.6481, 0.0602], ["O", "9b", 0.0479, 0.3501, 0.5499]], "relaxed_in": "r²SCAN+U (U = 1.7 eV on Mn and 1.4 eV on Ti)", "starting_structure": "a calculated one from the Materials Project"}, "values": {"conductivity_W_per_m_K": 3.1, "conductivity_by_axis_W_per_m_K": {"a": 3.4, "b": 3.4, "c": 2.6}, "isotopically_pure_conductivity_W_per_m_K": 3.2, "conductivity_in_100_nm_grains_W_per_m_K": 2.6, "conductivity_by_axis_within_one_100_nm_grain_W_per_m_K": {"a": 2.9, "b": 2.9, "c": 2.2}, "frequency_below_which_heat_is_carried_in_100_nm_grains_cm-1": {"50%": 81, "90%": 330}, "percent_of_heat_by_the_lowest_three_branches_in_100_nm_grains": 74, "lattice_thermal_diffusivity_mm2_per_s": 0.87, "isochoric_heat_capacity_MJ_per_m3_K": 3.62, "heat_carriers": {"median_free_path_nm": 15, "median_speed_km_per_s": 3.8, "median_lifetime_ps": 3.2, "percent_of_heat_capacity_that_carries_half_the_heat": 0.4}, "frequency_below_which_heat_is_carried_cm-1": {"50%": 70, "90%": 275}, "percent_of_heat_by_frequency_cm-1": {"0 to 50": 20, "50 to 100": 50, "100 to 150": 11, "150 to 200": 5, "200 to 250": 3, "250 to 300": 2, "300 to 350": 2, "350 to 400": 2, "400 to 450": 1, "over 450": 5}, "percent_of_heat_by_branch": {"1": 17, "2": 35, "3": 27, "4": 1, "5": 2, "6": 2, "7 to 30": 15}, "modes_that_carry_the_most_heat": [{"branch": 3, "at": "q = (1/11, 0, 0)", "equivalent_wavevectors": 6, "frequency_cm-1": 56, "speed_km_per_s": 8.1, "lifetime_ps": 11, "percent_of_heat": 10.8}, {"branch": 2, "at": "q = (1/11, 0, 0)", "equivalent_wavevectors": 6, "frequency_cm-1": 28, "speed_km_per_s": 4.1, "lifetime_ps": 23, "percent_of_heat": 5.9}, {"branch": 2, "at": "q = (1/11, 0, 1/3)", "equivalent_wavevectors": 6, "frequency_cm-1": 45, "speed_km_per_s": 4.2, "lifetime_ps": 17, "percent_of_heat": 4.5}, {"branch": 3, "at": "q = (0, 0, 1/3)", "equivalent_wavevectors": 2, "frequency_cm-1": 56, "speed_km_per_s": 7.0, "lifetime_ps": 13, "percent_of_heat": 4.3}, {"branch": 2, "at": "q = (0, 1/11, 1/3)", "equivalent_wavevectors": 6, "frequency_cm-1": 44, "speed_km_per_s": 4.3, "lifetime_ps": 12, "percent_of_heat": 3.4}, {"branch": 3, "at": "q = (1/11, 0, 1/3)", "equivalent_wavevectors": 6, "frequency_cm-1": 75, "speed_km_per_s": 7.1, "lifetime_ps": 3.4, "percent_of_heat": 2.6}, {"branch": 1, "at": "q = (0, 1/11, 1/3)", "equivalent_wavevectors": 6, "frequency_cm-1": 42, "speed_km_per_s": 4.1, "lifetime_ps": 8.7, "percent_of_heat": 2.2}, {"branch": 2, "at": "q = (1/11, 1/11, 0)", "equivalent_wavevectors": 6, "frequency_cm-1": 51, "speed_km_per_s": 4.1, "lifetime_ps": 9.6, "percent_of_heat": 2.0}], "heat_capacity_weighted_anharmonic_linewidth_percent_of_frequency": 6.8, "cubic_forces_at_classical_thermal_displacements_percent_of_harmonic": 21, "four_phonon_percent_of_heat_carrying_phonons_scattering": 17, "tunnelling_percent_of_conductivity": 27}, "ground_state": {"method": "r²SCAN+U", "program": "dft", "energy_above_hull_meV_per_atom": 9, "magnetic_order": "antiferromagnetic"}, "notes_on_the_results": {"notes": ["The forces are those of the antiferromagnetic state that was calculated, at 0 K. Its spins then have less symmetry than the crystal, so the fit averages the force constants over their domains, and misses the harmonic forces by 0.8%. Heat that the spins carry is left out, and so is their scattering of phonons. That scattering would lower the lattice's part, above all where the spins are disordered. In our test at 300 K, MnF₂, MnO and MnTe, and NiO and Fe₂O₃ with a U, came out at 0.7 to 1.4 times their measured conductivities, but Cr₂O₃ at 3.4 times.", "The conductivity would be 16% higher without four-phonon scattering, and unchanged in the relaxation-time approximation.", "Our own correction for the longest sound waves, which phono3py's mesh samples poorly, gives 11% of the conductivity.", "The grains' walls are taken to scatter every phonon. The conductivity in grains includes 0.86 W/(m K) of tunnelling, which was calculated again with the walls' scattering added to the modes' widths. The values by axis within one grain include tunnelling.", "Tunnelling isn't calculated again for the mean values without four-phonon scattering and with one isotope of each element, but is held at 0.86 W/(m K).", "By the fitted force constants, the lowest optical mode at Γ is 140 cm⁻¹, moving the atoms mostly along c, with 67% of its kinetic energy on Zn and 20% on Mn; and the lowest mode of the waves that double the cell, at q = (0, 0, 3/2), is 92 cm⁻¹, moving the atoms mostly perpendicular to c, with 42% of its kinetic energy on Ti (22% on Ti2 and 19% on Ti1), 31% on O (16% on O1 and 15% on O2) and 25% on Zn. A mode can be low because its atoms are heavy, so these shares needn't show which atom is held most loosely.", "At 600 K its phonons are strongly damped. Heat then also shifts their frequencies, which is left out, and can change the value by a third or more.", "A separate calculation of its harmonic spectrum, by frozen waves, found no imaginary mode at its own wavevectors."]}, "run_times": {"this_property": ["Drawing of randomly displaced supercells: 3 s on 4 vCPUs (Intel Xeon).", "r²SCAN+U single point, 74 runs (spin-polarised): from 15 s (60 atoms, 2×2×2 k-mesh) to 61 s (100 atoms, 2×2×2 k-mesh) on 16 vCPUs (AMD EPYC), summing to 35 min.", "PBEsol+U single point (20 atoms, 48 k-points, spin-polarised): 18 s on 4 vCPUs (AMD EPYC).", "PBEsol+U single point (20 atoms, 192 k-points, spin-polarised): 24 s on 16 vCPUs (AMD EPYC).", "PBEsol+U relaxation (20 atoms, 48 k-points, spin-polarised, 6 steps): 18 s on 16 vCPUs (AMD EPYC).", "PBEsol+U single point with band energies, 3 runs (20 atoms, 192 k-points, spin-polarised): from 19 s (bands at 69 k-points) to 40 s (bands at 134 k-points) on 16 vCPUs (AMD EPYC), summing to 91 s.", "PBEsol+U DFPT permittivity and Born charges with their ground state (20 atoms, 72 k-points, further k-points of its own for the field's response, spin-polarised): 43 s on 16 vCPUs (AMD EPYC).", "phono3py and FourPhonon, phonon Boltzmann transport with three-phonon scattering and randomly sampled four-phonon processes, after a fit of force constants to given forces (10 atoms, 1,089 three-phonon q-points): 4.8 min on 16 vCPUs (AMD EPYC).", "Together these used 11 vCPU-hours."]}}